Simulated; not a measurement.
{"formula": "RbAmO2(CO3)", "space_group": "P6_3/mmc", "property": "effective masses", "method": {"name": "r²SCAN without spin–orbit coupling or phonons, as the bare bands' conductivity masses, averaged over each edge's carriers at 300 K", "program": "The DFT code and BoltzTraP2 26.3.1", "known_error": "We have no test on magnets or on bands as narrow as its electrons', whose masses depend strongly on the functional, and whose real carriers often hop as small polarons."}, "notes": ["A carrier's mass is the harmonic mean over directions.", "The distance to the next band is the least at one k-point, among the states within 0.1 eV of the edge.", "The masses are averaged over magnetic domains.", "The moments are held in their order, which a real crystal may have lost at 300 K. Another order, even of nearly the same energy, can halve or double a heavy mass.", "Values are capped at 50 mₑ. A heavier mass is only rough, and the interpolation's noise can make it far too light.", "In reality an actinide's 5f bands are much changed by spin–orbit coupling and by correlation, which are left out, so the figures for any edge that is made of them are only a rough guide.", "The remaining notes are on the crystal's structure and ground state.", "Nearly all the compounds of Am from which the hull is built are copies of like elements' compounds, so a missing competing phase is likelier than usual.", "A partly filled 5f shell has several states in r²SCAN, and a calculation can end in one that is up to 0.1 eV per atom above the lowest, with another gap and another ranking of the magnetic orders. In our tests against measurement, r²SCAN bound trivalent americium too weakly, by about 0.8 eV for each Am atom, and tetravalent by 0.4. So it can make americium divalent where it really isn't.", "r²SCAN puts the filled 5f levels of americium too high and the empty ones too low, so the real gap may be much wider than r²SCAN's, as it was by 1.5 to 2 eV in our tests of three dioxides.", "r²SCAN can choose the wrong magnetic order, or give one to a crystal that really has none."], "caution": "Some of these results are doubtful; see the notes after them.", "structure": {"cell": {"a": 5.148, "c": 10.5}, "sites": [["Rb", "2a", 0, 0, 0], ["Am", "2c", "1/3", "2/3", 0.25], ["C", "2d", "1/3", "2/3", 0.75], ["O", "4f", "1/3", "2/3", 0.0787], ["O", "6h", 0.8108, 0.6216, 0.25]], "relaxed_in": "r²SCAN", "starting_structure": "a measured one from the Crystallography Open Database"}, "values": {"electron_mass_mₑ": 19, "electron_masses_by_direction_mₑ": {"in the ab plane": 12, "along c": "over 50"}, "electron_density_of_states_mass_mₑ": 19, "effective_density_of_conduction_states_at_300_K_per_cm3": 2.1e+21, "conduction_bottom_at": "M", "distance_to_the_next_conduction_band_of_its_spin_eV": 0.01, "hole_mass_mₑ": 1.9, "hole_masses_by_direction_mₑ": {"in the ab plane": 1.2, "along c": "over 50"}, "hole_density_of_states_mass_mₑ": 3.0, "effective_density_of_valence_states_at_300_K_per_cm3": 1.3e+20, "valence_top_at": "A", "distance_to_the_next_valence_band_of_its_spin_eV": 0.9}, "ground_state": {"method": "r²SCAN", "program": "dft", "energy_above_hull_meV_per_atom": 10, "magnetic_order": "antiferromagnetic", "kind_of_order_is_decided_in_this_method": false}, "notes_on_the_results": {"notes": ["Electrons, whose edge lies at M: 12.5 mₑ in the ab plane and 3100 along c, with a harmonic mean of 18.8. Their density-of-states mass, with all bands and valleys, is 19.3 mₑ. At the edge's own wavevector, the next band of its spin lies 0.22 eV higher. Among the states within 0.1 eV of the edge, that vertical distance falls to about 0.01 eV.", "Holes, whose edge lies at A: 1.25 mₑ in the ab plane and 17000 along c, with a harmonic mean of 1.88. Their density-of-states mass, with all bands and valleys, is 2.96 mₑ. At the edge's own wavevector, the next band of its spin lies 1.01 eV lower. Among the states within 0.1 eV of the edge, that vertical distance falls to about 0.90 eV.", "The gap of these bands, 0.25 eV, is well under HSE06's, 2.38, so their edges may be other states than the real ones, or have other shapes.", "The remaining notes are on the crystal's structure and ground state.", "The ground state's moments on americium are the spins alone, without the orbital moments that spin–orbit coupling brings. The real moments on americium, and their order, may be quite different, or they may vanish.", "The magnetic order is undecided, since the lowest states are too close to rank with confidence.", "The pattern of the opposed spins is in doubt, since the order that was lowest in rougher runs seems to lack a change of structure by which the ground state gained. The gap depends on the order: in r²SCAN and on the same k-points, another state, with a net moment of 4.0 μB per formula unit, has a gap that is 0.11 eV narrower.", "A distortion to a lower symmetry strains the crystal by up to 0.8% and shifts atoms by up to 0.03 Å, which is averaged out in the structure that is given."]}, "run_times": {"this_property": ["r²SCAN single point with band energies, 5 runs (16 atoms, 180 k-points, spin-polarised): from 59 s (bands at 205 k-points) to 1.8 min (bands at 320 k-points) on 16 vCPUs (AMD EPYC), summing to 6.2 min.", "BoltzTraP2, band interpolation and Boltzmann transport (16 atoms, 6 bands, 367 irreducible k-points): 5 s on 4 vCPUs (AMD EPYC).", "Together these used 1.7 vCPU-hours."]}}